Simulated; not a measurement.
{"formula": "Mg3W2Al18", "space_group": "Fd-3m", "property": "surface energy and work function", "of": {"face": "(1 1 0)", "terminations": ["3 Al, with 2 Al at 0.10 Å beneath it as cut", "Mg2WAl4, with 3 Al at 1.36 Å beneath it as cut"]}, "method": {"name": "r²SCAN on a slab", "program": "dft", "known_error": "In our r²SCAN tests, work functions were 0.2 eV too low on average and up to 0.7 (37 faces of 16 crystals), and five elements' mean surface energies within 21% of measurement; compounds' are untested."}, "notes": ["The surface stress is rough: in our test on one face of a metal, it went from 0.8 to 1.9 N/m with the mesh and the thickness.", "The cut breaks 26.6 Al–Al (2.69 to 2.97 Å), 17.3 Mg–Al (3.11 to 3.20 Å), 6.7 W–Al (2.59 to 2.84 Å) and 1.3 Mg–Mg (3.16 Å) bonds per nm², for the two new faces together.", "The slab's two sides differ, so its energy and stress are their means, and any pair of numbers is in the order of the terminations.", "The slab is bare and stoichiometric. A learned potential (PET-OMat) chose its cut and starting positions, from which r²SCAN relaxed it, with its middle held. A reconstruction may have been missed, and no other thickness was tried.", "The values leave out spin–orbit coupling."], "structure": {"origin_choice": 2, "cell": {"a": 14.577}, "sites": [["Mg", "8a", 0.125, 0.125, 0.125], ["Mg", "16c", 0, 0, 0], ["W", "16d", 0.5, 0.5, 0.5], ["Al", "48f", 0.4829, 0.125, 0.125], ["Al", "96g", 0.0588, 0.0588, 0.3235]], "relaxed_in": "r²SCAN", "starting_structure": "a calculated one from the Materials Project", "slab": {"atoms": 92, "thickness_A": 10.3, "surface_cell": {"a": 10.31, "b": 14.58, "gamma": 90.0}}}, "values": {"mean_surface_energy_J_per_m2": 1.3, "work_function_eV": [4.17, 4.2], "mean_tensile_surface_stress_averaged_over_directions_N_per_m": 1.5, "outer_atoms_move_out_from_slab_middle_A": [{"Al": -0.09}, {"Al": {"least": -0.11, "greatest": 0.37}, "W": -0.23, "Mg": -0.15}]}, "ground_state": {"method": "r²SCAN", "program": "dft", "energy_above_hull_meV_per_atom": 0, "magnetic_order": "none"}, "notes_on_the_results": {"notes": ["Another cut of this face gives 1.27 J/m², as the mean of its two sides.", "Another cut of this face gives 1.34 J/m²."]}, "run_times": {"this_property": ["The learned potential PET-OMat, first guess at the structure, which DFT may not use (46 atoms): 11 s on 4 vCPUs (Intel Xeon).", "The learned potential PET-OMat, screening and relaxations of candidate slabs, 4 runs: from 67 s (at most 112 atoms, 1 face) to 4.3 min (at most 200 atoms, 4 faces) on 16 vCPUs (AMD EPYC), summing to 9.1 min.", "r²SCAN relaxation in a fixed cell, 7 runs (92 atoms, cell with vacuum): from 34 s (16 k-points, 6 steps) to 1.8 min (12 k-points, 7 steps) on 16 vCPUs (AMD EPYC), summing to 8.8 min.", "r²SCAN single point, 10 runs: from 51 s (46 atoms, 288 k-points) to 2.3 min (92 atoms, 24 k-points, cell with vacuum) on 16 vCPUs (AMD EPYC), summing to 14 min.", "Together these used 8.6 vCPU-hours.", "These runs were for 7 cuts of its faces together."]}}